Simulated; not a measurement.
{"case": "C in place of Si at the interface of C54-TiSi₂(111) on Si(001)", "method": "The results below are calculated by density functional theory, and not measured. Each follows the name of its functional. The learned potential PET-MAD relaxed 308 starting structures. From its lowest and undistorted sites, r²SCAN in our DFT code (PAW, 500 eV, Gaussian smearing of 0.1 eV) relaxed 28 to 0.02 eV/Å on a shifted 3×2 k-mesh, and gave the listed sites' values on 6×4. The slab has a dipole correction. Its two ends are held, at the distance that PET-MAD's relaxation or else the clean cell gave, unless r²SCAN's stress across it was over 0.3 GPa and so reset that. HSE06, also in our DFT code, ran on the whole cell at r²SCAN's structures. Its value is its difference from r²SCAN on 3×2, added to r²SCAN's. Taking that on 2×1 instead moves the energies and shifts that are given by up to 0.04 eV. For 4 of HSE06's sites our DFT code warned that a state with a gap or unpaired electrons might lie lower, which wasn't pursued. Band edges are the bulk crystal's in the same functional, placed in the cell by the potential at its atoms. For the lower density, only each region's lowest site, and any undistorted rival of a distorted one, were relaxed again by r²SCAN in a wider cell, with spin where they had it and values on 3×3. The meshes leave a change of under about 0.03 eV between the densities unresolved. A site has spin only where a moment is given. Nothing has spin–orbit coupling.", "check_against_measurements": "This method failed its check against measurements: r²SCAN missed 14 segregation and partition energies at silicides and germanides by 0.46 eV (root mean square), against 0.28 eV for guessing zero, though nearly all of those rest on one study each and about half weren't at equilibrium. Its shifts at the lowest site missed 22 measured changes in the effective barrier, mostly at unknown densities of dopant, by 0.26 eV, against 0.29 eV for guessing no change, and had the right sign for only 11 of the 15 that were 0.1 eV or more. No measurement tested the segregation energy from the semiconductor's interior, which site is lowest, the barriers themselves, or any value in HSE06 or at the lower density.", "numerical_checks": "In 24 cases at contacts, r²SCAN single points in VASP came within 0.08 eV of our DFT code's for one segregation energy each and any shift, and a finer k-mesh moved those by up to 0.04 eV. A longer search found no lower site for that energy but for a form of Se in Si that only a dense sheet can take. A slab thinner by a fifth moved four dopants' energies at one contact by up to 0.07 eV from the semiconductor's interior and 0.13 eV from the metal's.", "limits": "This is one ordered interface at 0 K, with one dopant atom in each cell. It has no steps, dislocations, vacancies, clusters or second phases, which can dominate a real sample, and nothing tests whether so much of the dopant would dissolve.", "interface": "Calculated figures here are r²SCAN's, unless another method is named. C54-TiSi₂ (space group Fddd, with a = 8.23, b = 4.78 and c = 8.52 Å before straining) is laid with its (111) face on Si(001), and its [1 0 −1] direction along the semiconductor's [1 1 0]. The semiconductor has r²SCAN's own lattice, and the contact is strained to fit it, by −2.5% along that direction and +1.2% across it, with a shear strain of 1.3%. That leaves it under a mean compression of 1.7 GPa, which a relaxed film lacks. That stress raises a dopant's energy inside the contact by about 0.05 eV for each 5 Å³ that it adds, and does the opposite for one that shrinks the crystal. This orientation was picked because it fits a small cell, and needn't be the one in which a real film grows. The Si ends in a plane of 6 Si, with 2 bonds between those atoms. The next plane has 1 Si, and the one over it 4 Ti and 3 Si. At the interface, 1 Si lies off the contact's own sites, and is counted with it. The bonds from the semiconductor to the contact, up to 1.2 times the sum of the covalent radii, are 19 Si–Ti of 2.52 to 3.12 Å and 5 Si–Si of 2.36 to 2.57 Å. The slab has 30 Å of the semiconductor under 16 Å of the contact. The contact's far face is held on the strained crystal's sites, and is bare. Hydrogen closes every bond of the semiconductor's far face. The learned potential PET-MAD searched over where each crystal ends and how the two lie, with single atoms of Ti and Si added or removed, and r²SCAN relaxed 10 of its lowest structures. The lowest of those was taken. Short anneals with that potential then found no lower arrangement of the same atoms. The search may have missed a lower structure, and kept only abrupt ones, so any mixing or further reaction of the two crystals is left out. The structure wasn't compared with a measured one.", "definitions": "The segregation energy is that of the cell with C on the lowest site found at the interface, less that with it on the lowest found in one side's interior, both in place of Si. It is negative where the dopant prefers the interface, which reaches from about 4.0 Å under the boundary to 3.9 Å over it. The boundary is the height at which Si, below, meets C54-TiSi₂. The energies in sites count from that lowest site at the interface. Every cell is neutral and has one dopant, so in an interior too the dopants form a sheet. Its carriers can pass to the other side, 1 to 2 nm away, so that reference isn't a bulk crystal's at a set Fermi level. The shift is the doped cell's barrier for electrons less the clean cell's, from the electrostatic potential at the deep atoms of each side, so that it includes any band bending in the first 1 to 2 nm. The barrier for holes changes by as much the other way. A barrier lies between the Fermi level and a band edge of bulk Si, and is negative where the Fermi level is in that band. C was also tried in place of Ti or as an interstitial, with DFT only where the potential put that near the lowest. Sites that replace different atoms are compared at the chemical potentials that the crystals Si and TiSi₂ set.", "warnings": ["Some of these results are doubtful; see the notes after them."], "dopant_density_in_1e14_per_cm2": 1.12, "segregation_energy_eV": {"from the interior of Si": {"r2SCAN": -1.28, "HSE06": -1.32}, "from the interior of C54-TiSi₂": {"r2SCAN": -2.71, "HSE06": -3.05}}, "electron_barrier_shift_eV": {"r2SCAN": -0.01, "HSE06": -0.02}, "lowest_site_at_the_interface": {"relaxed_in": "r2SCAN", "place": "the first atomic layer of Si", "sort": "in place of Si", "height_over_the_boundary_A": -1.0, "neighbours": "4 Si at 1.93 to 2.03 Å and 1 Ti at 2.39 Å", "replaces_atom": 142}, "partition_energy_eV": {"inside C54-TiSi₂ less inside Si": {"r2SCAN": 1.43, "HSE06": 1.73}}, "barriers_eV": {"r2SCAN": {"clean": {"for electrons": 0.34, "for holes": 0.44}, "doped": {"for electrons": 0.33, "for holes": 0.45}}, "HSE06": {"clean": {"for electrons": 0.49, "for holes": 0.66}, "doped": {"for electrons": 0.47, "for holes": 0.68}}}, "at_a_lower_density_in_r2SCAN": {"dopant_density_in_1e14_per_cm2": 0.56, "segregation_energy_eV": {"from the interior of Si": -1.07, "from the interior of C54-TiSi₂": -2.64}, "electron_barrier_shift_eV": 0.0, "neighbours_at_the_interface": "4 Si at 1.94 to 2.03 Å and 1 Ti at 2.44 Å"}, "over_all_sorts_of_site_in_r2SCAN": {"lowest_sort": {"at the interface": "in place of Si", "inside Si": "in place of Si", "inside C54-TiSi₂": "as an interstitial"}, "segregation_energy_eV": {"from the interior of Si": -1.28, "from the interior of C54-TiSi₂": -2.02}, "electron_barrier_shift_eV": -0.01}, "sites": [{"relaxed_in": "r2SCAN", "place": "the interior of Si", "sort": "in place of Si", "height_over_the_boundary_A": -14.2, "neighbours": "4 Si at 2.01 to 2.04 Å", "replaces_atom": 98, "counts_as_the_interface": false, "energy_eV": {"r2SCAN": 1.28, "HSE06": 1.32}}, {"relaxed_in": "r2SCAN", "place": "the seventh atomic layer of Si", "sort": "in place of Si", "height_over_the_boundary_A": -8.7, "neighbours": "4 Si at 2.00 to 2.04 Å", "replaces_atom": 102, "counts_as_the_interface": false, "energy_eV": {"r2SCAN": 1.18}}, {"relaxed_in": "r2SCAN", "place": "the third atomic layer of Si", "sort": "in place of Si", "height_over_the_boundary_A": -3.4, "neighbours": "4 Si at 1.96 to 2.02 Å", "replaces_atom": 148, "counts_as_the_interface": true, "energy_eV": {"r2SCAN": 0.94, "HSE06": 0.91}, "electron_barrier_shift_eV": {"r2SCAN": 0.03, "HSE06": 0.03}}, {"relaxed_in": "r2SCAN", "place": "the second atomic layer of Si", "sort": "in place of Si", "height_over_the_boundary_A": -2.3, "neighbours": "4 Si at 1.89 to 1.95 Å", "replaces_atom": 149, "largest_move_of_another_atom_A": 1.1, "counts_as_the_interface": true, "energy_eV": {"r2SCAN": 0.45}, "electron_barrier_shift_eV": {"r2SCAN": 0.02}}, {"relaxed_in": "r2SCAN", "place": "the interface", "sort": "as an interstitial", "height_over_the_boundary_A": -1.0, "neighbours": "4 Si at 1.87 to 2.02 Å and 1 Ti at 2.50 Å", "largest_move_of_another_atom_A": 0.8, "counts_as_the_interface": true, "energy_eV": {"r2SCAN": 0.14}, "electron_barrier_shift_eV": {"r2SCAN": -0.01}}, {"relaxed_in": "r2SCAN", "place": "the first atomic layer of Si", "sort": "in place of Si", "height_over_the_boundary_A": -1.0, "neighbours": "4 Si at 1.93 to 2.03 Å and 1 Ti at 2.39 Å", "replaces_atom": 142, "counts_as_the_interface": true, "energy_eV": {"r2SCAN": 0.0, "HSE06": 0.0}, "electron_barrier_shift_eV": {"r2SCAN": -0.01, "HSE06": -0.02}}, {"relaxed_in": "r2SCAN", "place": "the first atomic layer of Si", "sort": "in place of Si", "height_over_the_boundary_A": -0.9, "neighbours": "3 Si at 1.88 to 1.91 Å and 1 Ti at 2.29 Å", "replaces_atom": 134, "moved_off_that_site_A": 1.2, "counts_as_the_interface": true, "energy_eV": {"r2SCAN": 0.71}, "electron_barrier_shift_eV": {"r2SCAN": 0.05}}, {"relaxed_in": "r2SCAN", "place": "the interface", "sort": "in place of Si", "height_over_the_boundary_A": 0.7, "neighbours": "2 Si at 1.81 to 1.85 Å and 3 Ti at 2.14 to 2.39 Å", "replaces_atom": 184, "moved_off_that_site_A": 1.3, "counts_as_the_interface": true, "energy_eV": {"r2SCAN": 0.75}, "electron_barrier_shift_eV": {"r2SCAN": -0.04}}, {"relaxed_in": "r2SCAN", "place": "the interior of C54-TiSi₂", "sort": "in place of Si", "height_over_the_boundary_A": 7.0, "neighbours": "3 Si at 1.92 to 1.97 Å and 4 Ti at 2.37 to 2.73 Å", "replaces_atom": 243, "moved_off_that_site_A": 1.6, "counts_as_the_interface": false, "energy_eV": {"r2SCAN": 2.71, "HSE06": 3.05}}, {"relaxed_in": "r2SCAN", "place": "the interior of C54-TiSi₂", "sort": "as an interstitial", "height_over_the_boundary_A": 7.9, "neighbours": "4 Si at 1.91 to 2.05 Å and 4 Ti at 2.43 to 2.72 Å", "counts_as_the_interface": false, "energy_eV": {"r2SCAN": 2.02}}, {"relaxed_in": "r2SCAN", "place": "the interior of C54-TiSi₂", "sort": "in place of Si", "height_over_the_boundary_A": 8.8, "neighbours": "2 Si at 2.03 to 2.14 Å and 4 Ti at 2.20 to 2.57 Å", "replaces_atom": 196, "moved_off_that_site_A": 0.7, "counts_as_the_interface": false, "energy_eV": {"r2SCAN": 2.73}}], "change_in_an_electrons_potential_energy": {"about": "In r²SCAN, with the dopant on that lowest site: the median over the other atoms in slices of 4 Å, against the deep atoms of Si.", "height_over_the_boundary_A": [-30, -26, -22, -18, -14, -10, -6, -2, 2, 6, 10, 14], "eV": [0.0, 0.0, 0.0, 0.0, 0.0, 0.0, 0.01, 0.04, -0.02, 0.0, 0.01, 0.01]}, "structures": {"about": "Cartesian positions in Å, both relaxed in r²SCAN. The doped one has the lowest site at the interface, and began from PET-MAD's relaxed structure. Atoms count from 1.", "cell": [[7.6993, 0.0, 0.0], [0.0, 11.5489, 0.0], [0.0, 0.0, 60.6625]], "boundary_z": 38.3, "held_atoms": [1, 2, 9, 10, 17, 18, 25, 26, 33, 34, 41, 42, 49, 50, 51, 52, 53, 54, 55, 56, 57, 58, 59, 60, 203, 204, 205, 206, 219, 220, 221, 222, 235, 236, 237, 238, 251, 252, 253, 254], "clean": ["Si 1.613 9.619 7.873", "Si 1.961 11.544 9.159", "Si 3.881 7.694 10.517", "Si 3.844 9.618 11.877", "Si 5.769 5.768 13.237", "Si 5.772 7.693 14.598", "Si 7.697 3.843 15.958", "Si 7.697 5.767 17.319", "Si 1.613 1.920 7.873", "Si 1.961 3.844 9.159", "Si 3.881 11.543 10.518", "Si 3.844 1.919 11.877", "Si 5.769 9.618 13.237", "Si 5.772 11.542 14.598", "Si 7.697 7.692 15.958", "Si 7.697 9.617 17.319", "Si 1.613 5.769 7.873", "Si 1.961 7.694 9.159", "Si 3.881 3.844 10.517", "Si 3.844 5.769 11.877", "Si 5.769 1.918 13.237", "Si 5.772 3.843 14.597", "Si 7.697 11.542 15.958", "Si 7.697 1.918 17.319", "Si 5.462 9.619 7.874", "Si 5.810 11.544 9.159", "Si 0.032 7.694 10.517", "Si 7.694 9.618 11.877", "Si 1.920 5.768 13.237", "Si 1.922 7.693 14.597", "Si 3.847 3.843 15.957", "Si 3.847 5.767 17.319", "Si 5.462 1.920 7.873", "Si 5.811 3.844 9.159", "Si 0.032 11.543 10.517", "Si 7.694 1.919 11.877", "Si 1.920 9.618 13.237", "Si 1.922 11.542 14.597", "Si 3.847 7.692 15.958", "Si 3.847 9.617 17.319", "Si 5.462 5.769 7.874", "Si 5.810 7.694 9.159", "Si 0.032 3.844 10.517", "Si 7.694 5.769 11.877", "Si 1.920 1.918 13.237", "Si 1.922 3.843 14.597", "Si 3.847 11.542 15.958", "Si 3.847 1.918 17.318", "H 0.140 9.620 7.670", "H 2.180 9.618 6.500", "H 0.139 1.919 7.671", "H 2.179 1.920 6.500", "H 0.139 5.769 7.670", "H 2.180 5.769 6.500", "H 6.028 9.619 6.500", "H 3.989 9.619 7.672", "H 3.989 1.919 7.672", "H 6.028 1.919 6.500", "H 6.028 5.769 6.500", "H 3.989 5.769 7.673", "Si 1.922 1.918 18.679", "Si 1.922 3.842 20.042", "Si 3.847 11.541 21.400", "Si 3.848 1.915 22.763", "Si 5.773 9.617 24.120", "Si 5.771 11.537 25.488", "Si 7.699 7.697 26.848", "Si 7.698 9.619 28.219", "Si 1.932 5.773 29.555", "Si 1.918 7.683 30.941", "Si 3.842 3.825 32.275", "Si 1.922 5.766 18.680", "Si 1.922 7.691 20.041", "Si 3.847 3.842 21.404", "Si 3.848 5.766 22.766", "Si 5.772 1.914 24.126", "Si 5.774 3.837 25.489", "Si 7.696 11.537 26.847", "Si 0.001 1.908 28.211", "Si 1.924 9.614 29.587", "Si 1.938 11.531 30.966", "Si 3.855 7.686 32.285", "Si 1.922 9.616 18.680", "Si 1.923 11.542 20.039", "Si 3.847 7.690 21.402", "Si 3.847 9.617 22.761", "Si 5.773 5.765 24.128", "Si 5.775 7.696 25.483", "Si 0.002 3.836 26.849", "Si 0.001 5.767 28.201", "Si 1.923 1.901 29.579", "Si 1.928 3.847 30.904", "Si 3.872 0.005 32.345", "Si 5.771 1.918 18.679", "Si 5.771 3.842 20.041", "Si 7.696 11.542 21.398", "Si 7.696 1.914 22.763", "Si 1.921 9.619 24.119", "Si 1.923 11.538 25.488", "Si 3.843 7.698 26.831", "Si 3.843 9.607 28.213", "Si 5.761 5.772 29.539", "Si 5.775 7.672 30.925", "Si 7.695 3.896 32.238", "Si 5.772 5.767 18.680", "Si 5.772 7.691 20.041", "Si 7.696 3.840 21.403", "Si 7.696 5.765 22.763", "Si 1.922 1.913 24.123", "Si 1.921 3.838 25.482", "Si 3.847 11.536 26.853", "Si 3.846 1.913 28.212", "Si 5.768 9.608 29.574", "Si 5.761 11.537 30.927", "Si 7.689 7.646 32.308", "Si 5.771 9.616 18.679", "Si 5.771 11.542 20.038", "Si 7.696 7.691 21.402", "Si 7.696 9.619 22.759", "Si 1.921 5.765 24.123", "Si 1.918 7.695 25.477", "Si 3.844 3.836 26.844", "Si 3.842 5.775 28.182", "Si 5.775 1.917 29.570", "Si 5.760 3.863 30.905", "Si 7.678 11.518 32.282", "Si 3.830 5.750 33.620", "Si 5.869 1.981 35.017", "Si 5.734 3.862 36.501", "Si 0.124 11.241 37.838", "Si 3.899 9.591 33.672", "Si 5.705 5.711 35.012", "Si 5.696 7.583 36.441", "Si 7.649 4.513 37.838", "Si 3.860 1.950 33.712", "Si 5.806 9.567 35.093", "Si 5.909 0.021 36.325", "Si 0.091 7.155 37.721", "Si 0.005 5.739 33.724", "Si 1.812 1.990 34.929", "Si 1.864 3.818 36.444", "Si 3.823 0.622 37.142", "Si 7.676 9.575 33.644", "Si 1.980 5.737 35.074", "Si 1.965 7.712 36.377", "Si 3.824 2.926 37.617", "Si 7.666 1.963 33.528", "Si 1.930 9.582 34.946", "Si 1.792 0.007 36.178", "Si 3.771 7.650 37.939", "Ti 1.725 3.331 39.183", "Ti 4.665 9.131 40.071", "Si 3.154 7.198 40.528", "Si 3.262 5.378 38.974", "Si 2.482 4.306 41.379", "Ti 2.464 0.499 42.938", "Ti 5.565 6.344 43.834", "Si 4.046 4.374 44.209", "Si 4.740 5.311 41.680", "Si 3.982 2.467 42.602", "Ti 5.539 0.287 39.170", "Ti 0.909 6.141 40.026", "Si 6.990 4.340 40.477", "Si 7.066 2.334 39.066", "Si 6.293 1.379 41.383", "Ti 6.310 9.157 42.975", "Ti 1.717 3.456 43.843", "Si 0.180 1.515 44.238", "Si 0.859 2.430 41.706", "Si 0.127 11.156 42.688", "Ti 1.539 9.011 39.182", "Ti 4.736 3.364 40.068", "Si 3.208 1.419 40.447", "Si 3.116 11.001 39.068", "Si 2.390 10.050 41.391", "Ti 2.454 6.279 42.959", "Ti 5.562 0.557 43.862", "Si 4.027 10.153 44.234", "Si 4.690 11.066 41.708", "Si 3.981 8.251 42.633", "Ti 5.570 6.324 39.160", "Ti 0.888 0.459 40.163", "Si 7.080 10.033 40.670", "Si 6.706 9.175 38.554", "Si 6.286 7.250 41.322", "Ti 6.304 3.389 42.945", "Ti 1.711 9.206 43.854", "Si 0.184 7.255 44.225", "Si 0.868 8.129 41.669", "Si 0.132 5.358 42.611", "Si 3.283 1.521 45.115", "Ti 3.290 9.270 46.703", "Ti 6.403 3.544 47.595", "Si 4.872 1.588 47.964", "Si 5.558 2.528 45.438", "Si 4.819 11.232 46.355", "Si 4.126 10.286 48.872", "Ti 4.119 6.479 50.450", "Ti 7.243 0.750 51.350", "Si 5.714 10.343 51.711", "Si 6.411 11.287 49.181", "Si 5.654 8.439 50.104", "Si 4.971 7.536 52.580", "Ti 4.974 3.731 54.163", "Si 7.246 8.537 52.907", "Si 6.501 5.692 53.809", "Si 7.137 10.178 45.141", "Ti 7.141 6.381 46.703", "Ti 2.553 0.657 47.596", "Si 1.024 10.248 47.968", "Si 1.709 11.179 45.443", "Si 0.969 8.343 46.348", "Si 0.275 7.399 48.870", "Ti 0.271 3.592 50.449", "Ti 3.393 9.412 51.350", "Si 1.865 7.455 51.710", "Si 2.560 8.399 49.181", "Si 1.805 5.549 50.106", "Si 1.121 4.649 52.580", "Ti 1.124 0.843 54.163", "Si 3.396 5.649 52.907", "Si 2.651 2.805 53.809", "Si 3.284 7.298 45.125", "Ti 3.294 3.498 46.695", "Ti 6.403 9.315 47.602", "Si 4.873 7.357 47.967", "Si 5.558 8.289 45.449", "Si 4.818 5.463 46.340", "Si 4.127 4.511 48.867", "Ti 4.120 0.705 50.452", "Ti 7.243 6.523 51.352", "Si 5.715 4.566 51.711", "Si 6.410 5.513 49.181", "Si 5.655 2.664 50.102", "Si 4.971 1.762 52.580", "Ti 4.974 9.505 54.163", "Si 7.246 2.762 52.907", "Si 6.501 11.466 53.809", "Si 7.133 4.417 45.113", "Ti 7.140 0.613 46.700", "Ti 2.555 6.428 47.599", "Si 1.020 4.477 47.970", "Si 1.712 5.407 45.443", "Si 0.973 2.573 46.355", "Si 0.277 1.624 48.869", "Ti 0.271 9.368 50.449", "Ti 3.395 3.637 51.348", "Si 1.866 1.680 51.710", "Si 2.560 2.625 49.179", "Si 1.805 11.325 50.103", "Si 1.121 10.423 52.580", "Ti 1.124 6.618 54.163", "Si 3.396 11.424 52.907", "Si 2.651 8.579 53.809"], "doped": ["Si 1.613 9.619 8.010", "Si 1.961 11.544 9.296", "Si 3.880 7.704 10.658", "Si 3.840 9.631 12.021", "Si 5.765 5.789 13.383", "Si 5.764 7.716 14.747", "Si 7.688 3.874 16.110", "Si 7.686 5.800 17.474", "Si 1.613 1.920 8.011", "Si 1.961 3.844 9.296", "Si 3.880 11.553 10.658", "Si 3.841 1.931 12.020", "Si 5.765 9.638 13.384", "Si 5.764 11.565 14.747", "Si 7.688 7.723 16.111", "Si 7.686 9.651 17.474", "Si 1.613 5.769 8.011", "Si 1.961 7.694 9.296", "Si 3.881 3.854 10.658", "Si 3.841 5.781 12.020", "Si 5.765 1.939 13.383", "Si 5.764 3.866 14.747", "Si 7.688 11.573 16.111", "Si 7.686 1.952 17.474", "Si 5.462 9.619 8.011", "Si 5.810 11.544 9.296", "Si 0.031 7.704 10.658", "Si 7.690 9.631 12.020", "Si 1.915 5.789 13.383", "Si 1.915 7.716 14.747", "Si 3.839 3.874 16.110", "Si 3.836 5.800 17.475", "Si 5.462 1.920 8.011", "Si 5.811 3.844 9.296", "Si 0.031 11.553 10.658", "Si 7.690 1.931 12.020", "Si 1.915 9.638 13.384", "Si 1.915 11.565 14.747", "Si 3.839 7.723 16.111", "Si 3.836 9.651 17.475", "Si 5.462 5.769 8.011", "Si 5.810 7.694 9.296", "Si 0.031 3.854 10.658", "Si 7.690 5.781 12.020", "Si 1.915 1.939 13.383", "Si 1.915 3.866 14.747", "Si 3.839 11.573 16.111", "Si 3.836 1.952 17.474", "H 0.140 9.620 7.807", "H 2.180 9.619 6.637", "H 0.139 1.919 7.808", "H 2.179 1.920 6.638", "H 0.139 5.769 7.808", "H 2.180 5.769 6.638", "H 6.028 9.619 6.638", "H 3.989 9.619 7.810", "H 3.989 1.920 7.809", "H 6.028 1.920 6.638", "H 6.028 5.769 6.638", "H 3.989 5.769 7.810", "Si 1.910 1.960 18.837", "Si 1.908 3.885 20.204", "Si 3.832 11.595 21.563", "Si 3.829 1.971 22.931", "Si 5.752 9.680 24.288", "Si 5.747 11.600 25.660", "Si 7.677 7.773 27.010", "Si 7.675 9.690 28.389", "Si 1.886 5.864 29.735", "Si 1.862 7.765 31.141", "Si 3.809 3.963 32.404", "Si 1.910 5.807 18.839", "Si 1.908 7.735 20.202", "Si 3.832 3.893 21.567", "Si 3.831 5.821 22.929", "Si 5.750 1.977 24.299", "Si 5.749 3.906 25.661", "Si 7.674 11.608 27.018", "Si -0.026 1.986 28.378", "Si 1.891 9.688 29.768", "Si 1.905 11.617 31.131", "Si 3.809 7.775 32.461", "Si 1.910 9.658 18.839", "Si 1.907 11.587 20.201", "Si 3.832 7.743 21.564", "Si 3.829 9.672 22.924", "Si 5.753 5.828 24.295", "Si 5.750 7.761 25.652", "Si -0.023 3.914 27.019", "Si -0.027 5.852 28.366", "Si 1.893 1.985 29.747", "Si 1.883 3.934 31.070", "Si 3.846 0.097 32.488", "Si 5.760 1.959 18.837", "Si 5.758 3.885 20.203", "Si 7.682 11.595 21.566", "Si 7.679 1.970 22.936", "Si 1.906 9.681 24.289", "Si 1.904 11.602 25.661", "Si 3.825 7.767 27.016", "Si 3.820 9.678 28.400", "Si 5.759 5.869 29.741", "Si 5.761 7.775 31.141", "Si 7.679 3.951 32.455", "Si 5.760 5.808 18.839", "Si 5.758 7.736 20.202", "Si 7.681 3.892 21.569", "Si 7.679 5.820 22.931", "Si 1.906 1.978 24.298", "Si 1.905 3.908 25.660", "Si 3.825 11.604 27.032", "Si 3.824 1.988 28.389", "Si 5.752 9.687 29.756", "Si 5.750 11.621 31.102", "Si 7.658 7.762 32.568", "Si 5.760 9.658 18.838", "Si 5.758 11.587 20.201", "Si 7.682 7.743 21.566", "Si 7.679 9.672 22.928", "Si 1.905 5.828 24.293", "Si 1.904 7.759 25.650", "Si 3.825 3.917 27.031", "Si 3.824 5.855 28.388", "Si 5.754 2.001 29.746", "Si 5.757 3.946 31.088", "Si 7.662 11.612 32.475", "Si 3.780 5.849 33.810", "Si 5.782 2.111 35.135", "Si 5.547 3.864 36.759", "Si -0.046 11.798 37.616", "Si 3.827 9.690 33.824", "Si 5.640 5.743 35.227", "Si 5.687 7.683 36.556", "Si 7.633 4.457 37.885", "Si 3.843 2.081 33.785", "Si 5.705 9.689 35.251", "Si 5.481 0.187 36.411", "Si -0.025 7.489 37.910", "Si -0.053 5.799 33.929", "Si 1.904 2.109 35.113", "Si 1.989 3.918 36.647", "C 3.860 0.576 37.374", "Si 7.664 9.732 33.910", "Si 1.921 5.827 35.262", "Si 1.918 7.809 36.547", "Si 3.784 2.459 37.850", "Si 7.686 2.016 33.781", "Si 1.938 9.762 35.230", "Si 2.126 0.226 36.494", "Si 3.793 7.651 38.021", "Ti 1.745 3.313 39.200", "Ti 4.679 9.145 40.045", "Si 3.207 7.135 40.497", "Si 3.257 5.293 38.891", "Si 2.487 4.295 41.371", "Ti 2.471 0.487 42.933", "Ti 5.574 6.334 43.820", "Si 4.058 4.359 44.204", "Si 4.745 5.295 41.655", "Si 3.991 2.451 42.603", "Ti 5.450 0.405 39.152", "Ti 0.895 6.163 39.992", "Si 7.031 4.313 40.527", "Si 7.109 2.314 39.077", "Si 6.297 1.360 41.389", "Ti 6.317 9.122 42.974", "Ti 1.723 3.437 43.823", "Si 0.184 1.510 44.230", "Si 0.864 2.385 41.659", "Si 0.141 11.134 42.711", "Ti 1.692 8.971 39.193", "Ti 4.768 3.325 40.060", "Si 3.181 1.386 40.451", "Si 3.143 11.030 38.926", "Si 2.439 10.042 41.379", "Ti 2.474 6.255 42.951", "Ti 5.569 0.541 43.853", "Si 4.037 10.133 44.227", "Si 4.704 11.049 41.708", "Si 3.984 8.239 42.601", "Ti 5.595 6.159 39.122", "Ti 0.878 0.359 40.076", "Si 7.037 10.028 40.765", "Si 6.896 9.731 38.527", "Si 6.301 7.237 41.247", "Ti 6.319 3.373 42.932", "Ti 1.721 9.190 43.844", "Si 0.196 7.241 44.219", "Si 0.903 8.114 41.660", "Si 0.144 5.352 42.621", "Si 3.290 1.516 45.105", "Ti 3.300 9.257 46.694", "Ti 6.407 3.538 47.588", "Si 4.876 1.581 47.959", "Si 5.564 2.512 45.433", "Si 4.826 11.221 46.349", "Si 4.129 10.280 48.866", "Ti 4.124 6.473 50.448", "Ti 7.243 0.749 51.347", "Si 5.716 10.340 51.711", "Si 6.415 11.280 49.179", "Si 5.655 8.435 50.101", "Si 4.971 7.536 52.580", "Ti 4.974 3.731 54.163", "Si 7.246 8.537 52.907", "Si 6.501 5.692 53.809", "Si 7.143 10.155 45.141", "Ti 7.150 6.365 46.697", "Ti 2.557 0.648 47.590", "Si 1.029 10.240 47.964", "Si 1.722 11.168 45.431", "Si 0.975 8.332 46.346", "Si 0.278 7.393 48.865", "Ti 0.275 3.586 50.445", "Ti 3.395 9.409 51.349", "Si 1.867 7.452 51.709", "Si 2.565 8.390 49.179", "Si 1.806 5.547 50.103", "Si 1.121 4.649 52.580", "Ti 1.124 0.843 54.163", "Si 3.396 5.649 52.907", "Si 2.651 2.805 53.809", "Si 3.291 7.284 45.114", "Ti 3.305 3.487 46.692", "Ti 6.408 9.309 47.600", "Si 4.879 7.348 47.964", "Si 5.566 8.267 45.451", "Si 4.825 5.451 46.333", "Si 4.129 4.505 48.864", "Ti 4.123 0.701 50.448", "Ti 7.243 6.522 51.349", "Si 5.717 4.563 51.710", "Si 6.413 5.502 49.181", "Si 5.659 2.658 50.099", "Si 4.971 1.762 52.580", "Ti 4.974 9.505 54.163", "Si 7.246 2.762 52.907", "Si 6.501 11.466 53.809", "Si 7.139 4.404 45.102", "Ti 7.150 0.601 46.690", "Ti 2.559 6.420 47.591", "Si 1.027 4.466 47.965", "Si 1.723 5.386 45.436", "Si 0.982 2.566 46.346", "Si 0.280 1.619 48.861", "Ti 0.274 9.362 50.446", "Ti 3.395 3.634 51.347", "Si 1.868 1.677 51.710", "Si 2.565 2.618 49.176", "Si 1.807 11.320 50.101", "Si 1.121 10.423 52.580", "Ti 1.124 6.618 54.163", "Si 3.396 11.424 52.907", "Si 2.651 8.579 53.809"]}, "notes_on_the_results": {"warnings": ["In r²SCAN the segregation energy from Si changes by +0.21 eV at the lower density, so the main value isn't a lone dopant's.", "Inside C54-TiSi₂, r²SCAN puts C 0.68 eV lower as an interstitial, so the main value from there isn't counted from its lowest site."]}, "run_times": ["r²SCAN relaxation in our DFT code, 36 runs (254 to 255 atoms): 349 to 843 s each on 16 vCPUs (AMD EPYC).", "search of the dopant's sites with the learned potential PET-MAD (254 atoms): 1,323 s on 16 vCPUs (AMD EPYC).", "r²SCAN single point in our DFT code, 15 runs (2 to 254 atoms): 3 to 870 s each on 16 vCPUs (AMD EPYC).", "r²SCAN single point in our DFT code, 15 runs (254 to 508 atoms): 411 to 830 s each on 32 vCPUs (AMD EPYC).", "HSE06 single point in our DFT code, 10 runs (254 atoms): 147 to 483 s each on 32 vCPUs (AMD EPYC).", "r²SCAN relaxation in our DFT code, 4 runs (508 atoms): 787 to 1,144 s each on 32 vCPUs (AMD EPYC).", "r²SCAN band edges of a bulk crystal in our DFT code, 2 runs (2 atoms): 5 s each on 16 vCPUs (AMD EPYC).", "HSE06 band edges of a bulk crystal in our DFT code (2 atoms): 7 s on 16 vCPUs (AMD EPYC)."]}